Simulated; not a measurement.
{"formula": "Ca3RuGa3", "space_group": "C2/m", "property": "Bader charges", "method": {"name": "r²SCAN, with Bader's analysis of the density", "program": "our DFT code", "known_error": "In our tests on over 100 crystals, our DFT code's and VASP's mean charges of an element differed by 0.01 e in the median, and by about 0.3 e at most, in perchlorates, where our DFT code's match a calculation with all the electrons."}, "notes": ["Sites are numbered by element in the order of the structure's list, and are given only where an element's atoms differ by 0.05 e or more.", "A Bader charge is not an oxidation state: in a salt it's usually smaller, and in an alloy it also counts how the atoms share the space.", "Our own script averages the atoms' charges, and gives any maximum of the density on a bond between two like atoms of a non-metal or metalloid to those atoms.", "Electrons between the atoms, as in an electride, count as an atom's unless the density has a maximum there."], "values": {"mean_charges_e": {"Ca": 1.34, "Ru": -1.15, "Ga": -0.96}, "charges_of_unlike_sites_e": {"Ga1": -0.33, "Ga2": -1.43, "Ga3": -1.11}, "mean_basin_volumes_Å3": {"Ca": 15.6, "Ru": 26.3, "Ga": 30.4}}, "structure": {"cell": {"a": 10.778, "b": 4.439, "c": 14.764, "beta": 111.27}, "sites": [["Ca", "4i", 0.026, 0, 0.3873], ["Ca", "4i", 0.1025, 0, 0.9241], ["Ca", "4i", 0.2565, 0, 0.2319], ["Ru", "4i", 0.2628, 0, 0.5904], ["Ga", "4i", 0.3455, 0, 0.4524], ["Ga", "4i", 0.3964, 0, 0.9221], ["Ga", "4i", 0.4289, 0, 0.7559]], "relaxed_in": "r²SCAN", "starting_structure": "a calculated one from the Alexandria database"}, "ground_state": {"method": "r²SCAN", "program": "our DFT code", "energy_above_hull_meV_per_atom": 21, "magnetic_order": "none"}, "run_times": {"this_property": ["Our DFT code, r²SCAN single point with Bader charges (14 atoms, 288 k-points): 22 s on 16 vCPUs (AMD EPYC)."]}}